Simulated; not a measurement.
{"material": "amorphous Ge₄₄Sb₂₀Se₃₆", "nominal_atomic_percent": {"Ge": 44.0, "Sb": 20.0, "Se": 36.0}, "how_its_cells_were_made": "A learned potential (a NEP) cooled 6 melts of about 100 atoms (starting temperature 1200 K) at 0.7 K/ps, under 0.3 GPa, and another, PET-MAD, annealed them. VASP, in r²SCAN+rVV10 without spin, then relaxed each glass's atoms and volume at 0 K. The melts were cooled under a load, which was chosen to bring six trial glasses near their measured densities. So fast a quench leaves more disorder than a real glass has, and the composition may really crystallise or unmix.", "cell": "Number 6 of 6. One cell's values scatter about the glass's.", "atoms_in_the_cell": {"Ge": 44, "Sb": 20, "Se": 36}, "structure": {"method": "A learned potential's quench, last relaxed in r²SCAN+rVV10 by our DFT code.", "cubic_cell_side_angstrom": 13.966, "positions_angstrom": {"Ge": [[5.55, 7.55, 4.33], [3.08, 4.01, 5.76], [8.67, 10.76, 1.7], [8.92, 7.4, 3.31], [5.52, 6.52, 6.51], [7.04, 0.18, 2.47], [8.03, 13.86, 8.31], [0.01, 2.93, 7.03], [4.39, 2.31, 0.44], [0.95, 3.67, 13.03], [2.59, 10.64, 8.2], [5.26, 8.21, 10.26], [13.33, 11.95, 10.24], [6.82, 4.52, 5.94], [8.2, 6.05, 8.73], [9.87, 9.79, 8.25], [7.8, 3.86, 3.66], [1.05, 9.47, 6.59], [6.97, 7.58, 13.82], [2.42, 3.72, 1.14], [6.3, 10.77, 2.71], [13.18, 7.05, 13.28], [9.9, 12.22, 10.84], [3.1, 10.8, 12.11], [1.74, 3.37, 3.67], [9.18, 1.83, 4.72], [10.99, 3.61, 4.62], [9.84, 6.62, 10.49], [11.03, 3.66, 8.97], [2.46, 13.88, 5.98], [4.45, 2.5, 11.75], [3.23, 6.02, 7.33], [10.14, 2.53, 11.09], [6.6, 2.51, 1.74], [2.88, 7.23, 13.29], [5.31, 10.79, 13.24], [13.89, 0.21, 13.49], [0.89, 10.39, 13.25], [2.16, 7.52, 5.6], [13.86, 10.92, 4.95], [6.58, 13.42, 4.85], [11.09, 4.92, 6.72], [13.15, 6.34, 6.72], [13.39, 2.92, 4.54]], "Sb": [[5.44, 0.11, 7.29], [4.4, 11.9, 4.46], [10.16, 0.18, 6.66], [12.2, 3.68, 13.38], [7.84, 3.81, 11.99], [12.7, 0.43, 3.88], [2.69, 8.92, 10.26], [7.4, 3.51, 8.37], [8.78, 11.91, 5.54], [1.05, 13.97, 2.25], [13.66, 13.25, 6.25], [4.71, 4.14, 9.52], [10.61, 11.78, 3.31], [2.54, 13.39, 11.73], [1.3, 11.21, 2.67], [6.81, 8.24, 8.1], [1.52, 12.94, 9.04], [13.11, 11.72, 0.75], [5.06, 11.14, 7.18], [6.57, 13.23, 13.75]], "Se": [[8.96, 11.92, 13.63], [9.43, 0.61, 2.62], [8.67, 0.56, 10.6], [9.12, 8.5, 0.96], [12.15, 1.51, 0.76], [13.0, 5.42, 1.19], [7.98, 11.53, 9.15], [3.94, 13.94, 0.6], [10.21, 8.93, 10.57], [12.28, 13.56, 11.6], [9.46, 6.62, 6.72], [9.92, 4.73, 2.77], [4.92, 0.22, 10.92], [2.83, 1.15, 3.84], [0.23, 6.48, 4.57], [0.56, 4.97, 8.13], [6.8, 9.41, 11.82], [5.13, 3.02, 5.08], [0.95, 8.36, 0.63], [11.46, 11.83, 8.71], [1.19, 5.85, 12.02], [13.26, 8.43, 7.88], [12.7, 1.9, 8.74], [3.41, 8.38, 3.73], [3.63, 5.73, 1.09], [9.09, 6.02, 12.71], [2.06, 2.53, 11.21], [5.25, 6.01, 11.26], [2.3, 2.14, 7.29], [6.72, 6.24, 2.64], [11.77, 9.79, 4.64], [8.44, 2.48, 0.14], [13.6, 9.79, 11.26], [5.13, 9.27, 1.13], [11.97, 5.57, 10.21], [7.22, 9.28, 4.45]]}}, "density": {"method": "The volume that VASP's r²SCAN+rVV10 gave after the learned potential's quench.", "known_error": "It was about 4% under the measured density in 32 chalcogenide glasses and films.", "g_per_cm3": 5.17}, "thermal_conductivity": {"method": "Calculated by the harmonic theory of Allen and Feldman, in r²SCAN+rVV10 without spin, by our plane-wave PAW DFT code. That relaxed the cell's atoms again at its volume, to 0.003 eV/Å, and found its force constants by perturbation theory, at 300 eV and Γ. They were interpolated to 4×4×4 wavevectors. The long-ranged forces of the Born charges are left out in this cell, where the filled and empty levels at that k-point, which may be a defect's, lie within 0.5 eV, and the levels there are smeared by 0.05 eV. A mode's diffusivity sums its couplings to the others by the heat flux, and we gave that sum's delta function a Gaussian's standard deviation of 0.41 meV, which is four spacings of the lower half of the modes. The modes have Bose–Einstein statistics, and the structure is frozen at every temperature. Anharmonicity, the long free paths of sound waves, any electrons' heat and a film's interfaces are left out.", "known_error": "It usually reads low, and it failed its check on changes. For about 35 chalcogenide glasses and films at room temperature, it gave a median of about 0.75 of the measured value, and 0.6 to 1.15 for eight in ten. Most bulk selenides read about 0.7, as did Ge₂Sb₂Te₅, the best-measured film, while one laboratory's films and two Te-rich glasses mostly read high. It followed the changes among bulk Ge–Ga–Se glasses, but among like tellurides it did worse than assuming none. Other temperatures are unchecked, and many such glasses soften or crystallise below 600 K.", "at_300_k_w_per_m_k": 0.189, "along_x_y_and_z_at_300_k_w_per_m_k": [0.191, 0.201, 0.176], "by_temperature_w_per_m_k": {"100 K": 0.17, "150 K": 0.181, "200 K": 0.186, "250 K": 0.188, "300 K": 0.189, "400 K": 0.191, "500 K": 0.191, "600 K": 0.192}}, "run_times": ["r²SCAN+rVV10 relaxation, perturbation theory and Allen–Feldman sums in our DFT code (100 atoms): 859 s on 16 vCPUs (AMD EPYC)."]}